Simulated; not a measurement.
{"formula": "Sr2GaAlSe5", "space_group": "Cmc2_1", "property": "lattice thermal conductivity", "of": {"temperature_K": 300}, "method": {"name": "the phonons' Boltzmann equation with three-phonon, four-phonon and isotope scattering, and wave-like tunnelling between branches, on forces from r²SCAN+rVV10", "program": "The DFT code, phono3py 4.13 and FourPhonon 1.3, with our own scripts for the force constants", "known_error": "In our test of r²SCAN near 300 K on 7 crystals with such strongly damped phonons, it was typically a factor of 1.4 from the measured value, and mostly too low."}, "notes": ["The crystal is taken as perfectly ordered, and any mixing of its elements on one kind of site, as in a solid solution, would usually lower the conductivity, and greatly if their masses differ widely.", "The conductivity is a mean over directions, for the perfect lattice as it is at 0 K, whether or not that survives to this temperature.", "The force constants were fitted to the forces in 78 randomly displaced supercells, with Born charges found by perturbation theory with r²SCAN.", "The strongest bonds set the cubic forces' share, which says little of a loosely held atom.", "The carriers' medians are weighted by the heat that each mode carries, and that of the free path needn't be the product of the other two. These medians follow whichever modes still carry the heat, so more scattering can raise them.", "The carriers' speed along a direction is only its part that way, and the figures that name no direction are of the mean.", "Branches are counted from the lowest at each wavevector.", "The phonons' mesh has 390 wavevectors, and a listed mode's share of the heat is that of all its equivalent wavevectors together. The modes nearest Γ also stand for the longer waves that the mesh misses, so their shares, and those of the lowest frequencies, depend on the mesh.", "Tunnelling between branches is in the conductivity, and is left out of the shares of the heat and of the medians.", "An element's sites are numbered in the order in which the structure lists them.", "Wavevectors q are in the reciprocal axes of the conventional cell.", "The remaining notes are on the crystal's structure and ground state.", "The gap in r²SCAN+rVV10 is typically 20 to 30% too narrow, by our tests."], "caution": "Some of these results are doubtful; see the notes after them.", "structure": {"cell": {"a": 3.889, "b": 18.713, "c": 12.404}, "sites": [["Sr", "4a", 0, 0.1156, 0], ["Sr", "4a", 0, 0.1231, 0.3794], ["Ga", "4a", 0, 0.4371, 0.2329], ["Al", "4a", 0, 0.2265, 0.6575], ["Se", "4a", 0, 0.0429, 0.6222], ["Se", "4a", 0, 0.2835, 0.0216], ["Se", "4a", 0, 0.3114, 0.2926], ["Se", "4a", 0, 0.3525, 0.687], ["Se", "4a", 0, 0.4956, 0.4007]], "relaxed_in": "r²SCAN+rVV10", "starting_structure": "a calculated one from the Alexandria database"}, "values": {"conductivity_W_per_m_K": 1.3, "conductivity_by_axis_W_per_m_K": {"a": 2.2, "b": 0.7, "c": 0.93}, "isotopically_pure_conductivity_W_per_m_K": 1.3, "conductivity_in_100_nm_grains_W_per_m_K": 1.1, "conductivity_by_axis_within_one_100_nm_grain_W_per_m_K": {"a": 2.0, "b": 0.58, "c": 0.74}, "frequency_below_which_heat_is_carried_in_100_nm_grains_cm-1": {"50%": 53, "90%": 142}, "percent_of_heat_by_the_lowest_three_branches_in_100_nm_grains": 45, "lattice_thermal_diffusivity_mm2_per_s": 0.82, "isochoric_heat_capacity_MJ_per_m3_K": 1.57, "heat_carriers": {"median_free_path_nm": 8.6, "median_speed_km_per_s": 1.8, "median_lifetime_ps": 5.0, "percent_of_heat_capacity_that_carries_half_the_heat": 1.5}, "heat_carriers_along_the_best_direction": {"median_speed_km_per_s": 1.4, "median_lifetime_ps": 3.1, "percent_of_heat_capacity_that_carries_half_the_heat": 2.9}, "heat_carriers_along_the_worst_direction": {"median_speed_km_per_s": 1.5, "median_lifetime_ps": 9.4, "percent_of_heat_capacity_that_carries_half_the_heat": 0.18}, "frequency_below_which_heat_is_carried_cm-1": {"50%": 44, "90%": 131}, "percent_of_heat_by_frequency_cm-1": {"0 to 20": 15, "20 to 40": 32, "40 to 60": 15, "60 to 80": 10, "80 to 100": 10, "100 to 120": 6, "120 to 140": 4, "140 to 160": 2, "160 to 180": 1, "over 180": 5}, "percent_of_heat_by_branch": {"1": 19, "2": 18, "3": 17, "4": 4, "5": 4, "6": 2, "7 to 54": 37}, "modes_that_carry_the_most_heat": [{"branch": 3, "at": "q = (0, 0, 1/5)", "equivalent_wavevectors": 2, "frequency_cm-1": 21, "speed_km_per_s": 3.8, "lifetime_ps": 29, "percent_of_heat": 3.1}, {"branch": 2, "at": "q = (1/13, 0, 0)", "equivalent_wavevectors": 2, "frequency_cm-1": 16, "speed_km_per_s": 2.5, "lifetime_ps": 40, "percent_of_heat": 2.5}, {"branch": 3, "at": "q = (1/13, 0, 0)", "equivalent_wavevectors": 2, "frequency_cm-1": 32, "speed_km_per_s": 4.6, "lifetime_ps": 11, "percent_of_heat": 2.3}, {"branch": 1, "at": "q = (0, 0, 1/5)", "equivalent_wavevectors": 2, "frequency_cm-1": 12, "speed_km_per_s": 2.2, "lifetime_ps": 60, "percent_of_heat": 2.1}, {"branch": 2, "at": "q = (1/13, 1/3, 1/5)", "equivalent_wavevectors": 8, "frequency_cm-1": 26, "speed_km_per_s": 2.4, "lifetime_ps": 14, "percent_of_heat": 2.1}, {"branch": 3, "at": "q = (1/13, 1/3, 0)", "equivalent_wavevectors": 4, "frequency_cm-1": 38, "speed_km_per_s": 4.2, "lifetime_ps": 7.5, "percent_of_heat": 2.1}, {"branch": 1, "at": "q = (1/13, 0, 1/5)", "equivalent_wavevectors": 4, "frequency_cm-1": 20, "speed_km_per_s": 2.3, "lifetime_ps": 25, "percent_of_heat": 2.0}, {"branch": 3, "at": "q = (0, 1/3, 1/5)", "equivalent_wavevectors": 4, "frequency_cm-1": 31, "speed_km_per_s": 3.7, "lifetime_ps": 9.9, "percent_of_heat": 1.9}], "heat_capacity_weighted_anharmonic_linewidth_percent_of_frequency": 4.1, "cubic_forces_at_classical_thermal_displacements_percent_of_harmonic": 19, "four_phonon_percent_of_heat_carrying_phonons_scattering": 11, "tunnelling_percent_of_conductivity": 19}, "ground_state": {"method": "r²SCAN+rVV10", "program": "dft", "energy_above_hull_meV_per_atom": 67, "magnetic_order": "none"}, "notes_on_the_results": {"notes": ["The conductivity would be 11% higher without four-phonon scattering, and 3% lower in the relaxation-time approximation.", "Our own correction for the longest sound waves, which phono3py's mesh samples poorly, gives 10% of the conductivity.", "The grains' walls are taken to scatter every phonon. The conductivity in grains includes 0.25 W/(m K) of tunnelling, which was calculated again with the walls' scattering added to the modes' widths. The values by axis within one grain include tunnelling.", "Tunnelling isn't calculated again for the mean values without four-phonon scattering and with one isotope of each element, but is held at 0.25 W/(m K).", "By the fitted force constants, the lowest optical mode at Γ is 33 cm⁻¹, moving the atoms mostly along a, with 93% of its kinetic energy on Se (80% on Se3); and the lowest mode of the waves that double the cell, at q = (0, 0, 1/2), is 28 cm⁻¹, moving the atoms mostly along b, with 58% of its kinetic energy on Se (13% on Se1 and 13% on Se2), 28% on Sr (14% on Sr2 and 14% on Sr1) and 10% on Ga. Under 40 cm⁻¹ the fit can be off by tens of cm⁻¹, and can hide a weak instability. A mode can be low because its atoms are heavy, so these shares needn't show which atom is held most loosely.", "At 300 K its phonons are strongly damped. Heat then also shifts their frequencies, which is left out, and can change the value by a third or more.", "A separate calculation of its harmonic spectrum, by frozen waves, found no imaginary mode at its own wavevectors."]}, "run_times": {"this_property": ["Drawing of randomly displaced supercells: 1 s on 4 vCPUs (AMD EPYC).", "r²SCAN+rVV10 single point, 82 runs: from 13 s (54 atoms, 2×2×2 k-mesh) to 1.8 min (90 atoms, 12 k-points) on 16 vCPUs, summing to 38 min.", "r²SCAN DFPT permittivity and Born charges with their ground state (18 atoms, 40 k-points, further k-points of its own for the field's response): 92 s on 16 vCPUs (AMD EPYC).", "phono3py and FourPhonon, phonon Boltzmann transport with three-phonon scattering and randomly sampled four-phonon processes, after a fit of force constants to given forces (18 atoms, 390 three-phonon q-points): 4.7 min on 16 vCPUs (AMD EPYC).", "Together these used 12 vCPU-hours."]}}